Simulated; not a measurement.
{"formula": "Fe3Pt4Ag", "space_group": "P4/mmm", "property": "relaxed structure and formation energy", "method": {"name": "r²SCAN", "program": "our DFT code", "known_error": "On magnetic metals in our tests, it missed measured formation enthalpies by 0.08 eV per atom and volumes by 2% on average. Its competing phases and elements may have used any of our builds. Put on one zero, their energies agreed within 0.13 meV per atom in nine of ten, but about one magnetic run in fifty ended in another state."}, "notes": ["A learned potential took the relaxation's first steps, and DFT finished it. No distortion of lower symmetry was looked for, except any that an order of spins or orbitals brings, so the crystal may be unstable against one.", "The values with spin–orbit coupling rest on a further run, with no atom moved and the spins started along c. All the others leave it out. In our tests on six compounds, our DFT code and VASP differed by 0.01 eV per atom on average in the coupling's effect on the formation energy.", "The hull is built from a list of measured and predicted phases of these elements, in the same method. Most of those were relaxed by a learned potential and then loosely by DFT, which in a few left the potential's cell as it was.", "In our tests the cohesive energies of 22 transition metals missed by 0.4 eV per atom on average, and a compound carries its elements' errors in proportion.", "The states at the Fermi level are averaged over about 0.1 eV.", "A label such as Fe1 counts that element's sites, in the structure's order.", "The formation energy is relative to ferromagnetic bcc Fe, fcc Pt and fcc Ag.", "Our list of phases has no other structure of this formula, so none was compared.", "r²SCAN puts the magnetic metals Cr, Fe and Co too low in energy beside many of their compounds, so one that has been made can seem unstable, most of all where that element is among its competing phases. In our tests, the formation energies of CoSb, Co₂P, Zr₂Co, HfCo₂, FeGe, FeSi and Cr₃Si lay about 0.1 to 0.2 eV per atom above measured ones, but those of Pt's alloys with Cr or Fe (CrPt₃, FePt, FePt₃ and Fe₃Pt) lay about as far below.", "r²SCAN can give a metal moments that are too large, or that the real one lacks, and can choose the wrong order."], "structure": {"cell": {"a": 2.761, "c": 15.198}, "sites": [["Fe", "1a", 0, 0, 0], ["Fe", "2g", 0, 0, 0.2423], ["Pt", "2h", 0.5, 0.5, 0.1206], ["Pt", "2h", 0.5, 0.5, 0.3587], ["Ag", "1b", 0, 0, 0.5]], "relaxed_in": "r²SCAN", "before_relaxation": {"source": "a calculated one, made by putting other elements into a structure from the Materials Project or the Crystallography Open Database and relaxing it with the learned potential PET-OMat", "space_group": "P4/mmm", "cell": {"a": 2.772, "c": 15.22}, "sites": [["Fe", "1a", 0, 0, 0], ["Fe", "2g", 0, 0, 0.2424], ["Pt", "2h", 0.5, 0.5, 0.1207], ["Pt", "2h", 0.5, 0.5, 0.3579], ["Ag", "1b", 0, 0, 0.5]]}}, "values": {"formation_energy_eV_per_atom": -0.274, "energy_above_hull_meV_per_atom": 13, "cohesive_energy_eV_per_atom": 5.22, "band_gap_eV": 0.0, "states_at_fermi_level_per_eV_per_atom": 0.61, "unenhanced_sommerfeld_coefficient_mJ_per_K2_per_mol_of_atoms": 1.45, "density_g_per_cm3": 15.13, "volume_Å3_per_atom": 14.48, "magnetic_order": "ferromagnetic", "kind_of_order_is_decided_in_this_method": true, "net_moment_μB_per_formula_unit": 11.03, "formation_energy_with_spin_orbit_eV_per_atom": -0.256, "band_gap_with_spin_orbit_eV": 0.0, "states_at_fermi_level_with_spin_orbit_per_eV_per_atom": 0.6, "dimensions_of_bonding": 3, "is_polar": false, "nearest_neighbours_Å": {"Fe–Pt": 2.63, "Ag–Ag": 2.76}, "neighbours": {"Fe1": "8 Pt at 2.68 Å and 4 Fe at 2.76 Å [cuboctahedron]", "Fe2": "8 Pt (4 at 2.63 and 4 at 2.69 Å) and 4 Fe at 2.76 Å [cuboctahedron]", "Pt1": "8 Fe (4 at 2.68 and 4 at 2.69 Å) and 4 Pt at 2.76 Å [cuboctahedron]", "Pt2": "4 Fe at 2.63 Å, 4 Pt at 2.76 Å and 4 Ag at 2.90 Å [cuboctahedron]", "Ag": "4 Ag at 2.76 Å and 8 Pt at 2.90 Å [cuboctahedron]"}, "shortest_distances_of_other_pairs_Å": {"Fe–Ag": 3.92}, "lowest_mixture_of_other_formulas": [{"formula": "FePt", "space_group": "P4/mmm", "share_of_atoms": 0.625, "formation_energy_eV_per_atom": -0.341, "structure_is_from": "the Materials Project"}, {"formula": "FePt3", "space_group": "Pm-3m", "share_of_atoms": 0.25, "formation_energy_eV_per_atom": -0.297, "structure_is_from": "the Materials Project"}, {"formula": "Ag", "share_of_atoms": 0.125}], "energy_above_that_mixture_meV_per_atom": 13}, "run_times": {"relaxation_and_ground_state": ["Our DFT code, r²SCAN single point, 15 runs: from 5 s (8 atoms, 72 k-points, spin-polarised) to 74 s (16 atoms, 200 k-points, spin-polarised, light settings) on 4 vCPUs, summing to 5.8 min.", "Our DFT code, r²SCAN single point, 4 runs (16 atoms, spin-polarised): from 18 s (200 k-points, light settings) to 34 s (392 k-points) on 16 vCPUs, summing to 96 s.", "Our DFT code, r²SCAN single point (32 atoms, 128 k-points, spin-polarised, light settings): 4 s on one H100 GPU.", "Our DFT code, r²SCAN relaxation, 3 runs (8 atoms, spin-polarised): from 43 s (392 k-points, 5 steps) to 53 s (784 k-points, 4 steps) on 4 vCPUs (Intel Xeon), summing to 2.3 min.", "Our DFT code, r²SCAN relaxation, 2 runs (16 atoms, spin-polarised, 5 steps): 4 s (200 k-points) and 4 s (196 k-points) on one H100 GPU.", "Our DFT code, r²SCAN single point, 3 runs (spin-polarised, light settings): from 33 s (8 atoms, 392 k-points) to 72 s (16 atoms, 200 k-points) on 4 vCPUs (AMD EPYC), summing to 2.4 min.", "Our DFT code, r²SCAN relaxation (16 atoms, 200 k-points, spin-polarised, 8 steps): 76 s on 16 vCPUs (AMD EPYC).", "Our DFT code, r²SCAN single point with band energies (8 atoms, 784 k-points, bands at 198 k-points, spin-polarised): 66 s on 4 vCPUs (Intel Xeon 6975P-C).", "Our DFT code, r²SCAN single point with density of states (8 atoms, 162 k-points, 1,296-point k-mesh for the density of states, spin-polarised): 33 s on 4 vCPUs (Intel Xeon 6975P-C).", "Our DFT code, r²SCAN+SOC single point with density of states (8 atoms, 162 k-points, 1,296-point k-mesh for the density of states): 9.4 min on 4 vCPUs (AMD EPYC 7R13).", "Together these used 2.2 vCPU-hours and 12 s of an H100."]}}